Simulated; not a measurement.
{"series": "The resistivity of foreign atoms on the Pd site of PdAl", "what_changes": "the foreign element", "about": "These values are gathered from the members' own records, and the series may have further members that aren't given here. A pair of members is compared in the methods that have both. The methods disagree on it if two put it in opposite orders, each by more than any stated margin, and it's otherwise too close to tell if one is within that margin. Signs are counted likewise. A percentage is null where the mean size is within the margin. Agreement between methods doesn't show that they're right.", "quantities": [{"quantity": "the added resistivity in the dilute limit, in µΩ·cm per at.%, as a mean over directions", "methods_and_checks": ["The cold residual resistivity of a lone relaxed defect, by plane-wave PAW DFT, with no spin–orbit coupling. This method passed its lab check on elemental metals. The main method differed from the measured residual resistivities of 67 solutes and vacancies, in 12 elemental metals, by 30% on average, where our limit for passing is 35%. The 6 vacancies were off by a factor of 1.6 on average (5 too high), and the 12 solutes in cobalt by a factor of 1.6 on average (11 too low). The worst was a magnetic solute, too low by a factor of 4.9 in r²SCAN, but within a quarter in three other functionals. The main method differed from 6 less certain values, among them Ru's only two, by a factor of 2.3 on average. We found no measurement for Rh, Ir or a compound."], "members": [{"member": "C bound to a vacancy on the Pd site", "r²SCAN": 56.7, "PBEsol": 60.1, "RPBE": 52.2, "LAK": 51.6}, {"member": "N bound to a vacancy on the Pd site", "note": "A host atom has moved 0.96 Å from its site, so the name says only how the defect began, and the method is less reliable for it.", "r²SCAN": 63.2, "PBEsol": 66.5, "RPBE": 58.1, "LAK": 58.1}, {"member": "O bound to a vacancy on the Pd site", "r²SCAN": 55.3, "PBEsol": 58.9, "RPBE": 50.1, "LAK": 49.4}, {"member": "Cl bound to a vacancy on the Pd site", "r²SCAN": 59.9, "PBEsol": 64.4, "RPBE": 54.7, "LAK": 53.6}], "agreement": {"margin": 0.1, "all methods": {"on_each_member's_sign": {"agree": 4, "disagree": 0}, "on_each_pair's_order": {"agree": 6, "disagree": 0}}, "PBEsol against r²SCAN": {"on_each_member's_sign": {"agree": 4, "disagree": 0}, "on_each_pair's_order": {"agree": 6, "disagree": 0}, "mean_difference": 3.7, "mean_absolute_difference_as_percent_of_the_mean_size": 6.3, "mean_absolute_difference_in_changes_between_members_as_percent_of_their_mean_size": 14.1}, "RPBE against r²SCAN": {"on_each_member's_sign": {"agree": 4, "disagree": 0}, "on_each_pair's_order": {"agree": 6, "disagree": 0}, "mean_difference": -5.0, "mean_absolute_difference_as_percent_of_the_mean_size": 8.5, "mean_absolute_difference_in_changes_between_members_as_percent_of_their_mean_size": 8.2}, "LAK against r²SCAN": {"on_each_member's_sign": {"agree": 4, "disagree": 0}, "on_each_pair's_order": {"agree": 6, "disagree": 0}, "mean_difference": -5.6, "mean_absolute_difference_as_percent_of_the_mean_size": 9.5, "mean_absolute_difference_in_changes_between_members_as_percent_of_their_mean_size": 16.4}}}]}